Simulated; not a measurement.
{"formula": "KAg2PS4", "space_group": "I-42m", "property": "relaxed structure and ground state", "method": {"name": "HSEsol", "program": "dft", "in_general": "The crystal is relaxed with density functional theory in a plane-wave PAW code, using HSEsol, a hybrid of PBEsol with a quarter of exact exchange at short range, with spin. DFT starts from a learned potential's guess (PET-MAD or PET-OMat) where that lies near the starting structure, and from the starting structure too where the guess goes far. A few collinear magnetic orders are tried wherever a moment survives, and the relaxation keeps the starting symmetry unless such an order lowers it. All this is at 0 K, for perfectly ordered crystals, without zero-point energy, spin–orbit coupling, a Hubbard U or long-range dispersion forces. Here r²SCAN relaxes each crystal first and searches its magnetic orders. HSEsol then relaxes it again on a coarser k-mesh, and its energy is corrected to the usual mesh by the change that r²SCAN shows between the two. In HSE06, where we tested it, that leaves an error of about 2 meV per atom in an insulator, and up to 20 in a metal. Where both functionals give a crystal no moments and a gap of over 0.15 eV, and r²SCAN shows that the coarser mesh displaces its structure, that is corrected in the same way.", "caveats": ["HSEsol keeps HSE06's screening length, which HSE06's authors chose partly by its agreement with 13 solids' measured band gaps, and this crystal may have been among them."]}, "values": {"volume_Å3_per_atom": 22.07, "density_g_per_cm3": 3.89, "formation_energy_eV_per_atom": -0.587, "band_gap_eV": 2.33, "least_direct_gap_eV": 2.79, "magnetic_order": "none"}, "structure": {"cell": {"a": 6.531, "c": 8.279}, "sites": [["K", "2a", 0, 0, 0], ["Ag", "4d", 0, 0.5, 0.25], ["P", "2b", 0, 0, 0.5], ["S", "8i", 0.1827, 0.1827, 0.3614]], "relaxed_in": "HSEsol", "starting_structure": "a measured one from the Crystallography Open Database", "before_relaxation": {"space_group": "I-42m", "cell": {"a": 6.647, "c": 8.169}, "sites": [["K", "2a", 0, 0, 0], ["Ag", "4d", 0, 0.5, 0.25], ["P", "2b", 0, 0, 0.5], ["S", "8i", 0.1813, 0.1813, 0.3602]]}}, "measured": ["Measured at an unlisted temperature: a = 6.647 Å and c = 8.169 Å (Wu and Bensch, Journal of Solid State Chemistry, 2008; COD 1509658). The relaxed volume is 2.2% smaller. In the measured cell, the relaxed fractional coordinates put every atom within 0.02 Å of its measured place."], "notes_on_the_results": {"notes": ["Relaxed KAg₂PS₄: space group I-42m, 8 atoms in the primitive cell, 22.07 Å³ per atom, 3.89 g/cm³", "Neighbours: K has 8 S (4 at 3.15 and 4 at 3.44 Å) [distorted KS₈ triangular dodecahedron]. Ag has 4 S at 2.56 Å [AgS₄, with angles of 97 and 138°]. P has 4 S at 2.04 Å. S has 1 P at 2.04 Å, 2 Ag at 2.56 Å and 2 K at 3.15 and 3.44 Å. The shortest K–Ag distance is 3.87 Å.", "Formation energy: −0.587 eV per atom, from bcc K (space group Im-3m), fcc Ag (space group Fm-3m), black P (space group Cmce; measured enthalpies start from red P or else from white P, which lies higher) and orthorhombic S₈ (space group Fddd).", "Magnetism: no moments.", "r²SCAN had relaxed the crystal to 22.67 Å³ per atom.", "Band gap (HSEsol): 2.33 eV, indirect, from the zone-boundary point k = (0, 0, 1) to Γ. The least direct gap is 2.79 eV, at the zone-boundary point k = (0, 0, 1). On this structure r²SCAN's gap is 1.79 eV, and its least direct gap is 2.15 eV. Here k is in the reciprocal axes of the conventional cell."]}, "run_times": {"this_calculation": ["r²SCAN single point, 4 runs (8 atoms): from 4 s (3×3×3 k-mesh) to 27 s (192 k-points) on 4 vCPUs, summing to 65 s.", "r²SCAN relaxation (8 atoms, 75 k-points, 5 steps): 10 s on 4 vCPUs (Intel Xeon).", "HSEsol relaxation (8 atoms, 3×3×3 k-mesh, 6 steps): 53 s on 16 vCPUs (Intel Xeon).", "r²SCAN single point with band energies, 2 runs (8 atoms, 75 k-points): 6 s (bands at 13 k-points) and 9 s (bands at 59 k-points) on 4 vCPUs (AMD EPYC).", "HSEsol single point with band energies (8 atoms, 75 k-points, bands at 4 k-points): 43 s on 16 vCPUs (AMD EPYC).", "Together these used 32 vCPU-minutes."]}}